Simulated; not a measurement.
{"conductor": "CuAl2 (θ phase)", "boundary": "Σ5 (310)[001] symmetric tilt boundary", "disorientation_deg": 36.9, "guest": "Cu in place of Al", "series": ["The resistance that guests add to the Σ5 (310)[001] symmetric tilt boundary of CuAl2 (θ phase)", "The resistance that Cu adds to conductors' grain boundaries"], "method": "Landauer transmission at zero bias between two semi-infinite perfect crystals, from plane-wave PAW DFT in our DFT code, in r²SCAN, PBEsol and LAK (the meta-GGA of Lebeda, Aschebrock and Kümmel), all on one structure. The junction's potential comes from a slab of 162 atoms, with about 15 Å or more of each crystal, k-points that span 38 Å or more, a Gaussian smearing of 0.1 eV and no search for lower electronic states. Each crystal's potential comes from a bulk run of its own. The plane waves fade out smoothly around 450 eV in r²SCAN, 360 eV in PBEsol and 570 eV in LAK. The conductance per area, G, is averaged over the electrons' energies at 300 K, with the atoms at rest, and is summed over 1,333 inequivalent k-points in r²SCAN, which the program refined. With G₁ and G₂ the perfect crystals' ballistic conductances, the specific resistance is 1/G − (1/G₁ + 1/G₂)/2, a formula that takes the arriving electrons' directions to be randomised. 1 fΩ m² is 10⁻¹⁵ Ω m². Those sizes and methods are of the cell with 2.2 guests per nm². The clean boundary has the same cutoffs, in its own repeat.", "structure_found_by": "The clean boundary is flat, ordered and at 0 K. 829 trials on interatomic potentials, ranked by the learned potential PET-MAD, proposed its forms, at the crystal's own composition. r²SCAN relaxed the best in a periodic bicrystal, whose boundaries are about 13 Å apart, and this is the lowest that ended soundly, or the simplest that ties with it. It was then set between two perfect crystals at r²SCAN's lattice, which were held at the offset of that bicrystal's grains, and r²SCAN relaxed the 21 Å between them again, in a slab with about 7 Å or more of each. At 1.1 guests per nm², a learned potential proposed the guest's sites, r²SCAN relaxed 7 of them, and the lowest sound one was taken. Each denser cell starts from that site in a smaller repeat, with no new search, so it needn't be the lowest form at its coverage, and whether it would form wasn't calculated. Every cell was relaxed as a bicrystal with guests at one of its two boundaries, whose grains could part and slide, and then between perfect crystals as the clean one was. The guests are an ordered array, and not a random one. The dilute guest had no moment over 0.1 μB, so no cell has spin.", "tests": "On 15 ordered grain boundaries in 11 conductors, 25 Å of each crystal in the slab changed the resistance by at most 0.5%. Relaxing a region about 10 Å thicker around each of those boundaries changed its resistance by at most 2%. As a second code, SIESTA with TBtrans repeated 200 of our smaller ordered boundaries in PBEsol, on the same structures and by the same formula. Of those, 95 had a guest, and 183 were drawn at random. It gave no result on 2 more. Our DFT code's whole resistance differed from SIESTA's by a median 1.3%, and by at most 20%. In seven null tests, in which the guest was the host's own atom in a shaken supercell, the resistance came within 1.5% of the clean boundary's, and our margin for a real change is twice that. Without the refined run, what the guests add in the main method moved by a median 0.2% of the clean boundary's resistance, and by at most 3%, in 51 cells of 19 cases. A null test at copper's coherent twin was then 3.6% off, so without that run the margin is 7% at a boundary that reflects under a tenth.", "lab_check": "We found no usable measurement of what a known amount of an impurity adds to a boundary's resistance. On elemental metals' clean boundaries this method missed its lab check, as in earlier studies, since real polycrystals resisted up to several times as much.", "doubts": ["Some of these results are doubtful; see the notes after them."], "the_dilute_site": {"about": "In r²SCAN, PBEsol and RPBE, on r²SCAN's structures, scaled to each method's lattice, at a fixed length and at 0 K. A negative energy favours the boundary over the guest's lowest such site in the bulk. In 20 tests, twice the area moved such an energy by about 0.04 eV on average (3 to 6% of the mean size), and by 0.2 eV at most. The lab check above isn't of these energies.", "sort": "in place of Al", "distance_from_the_boundary's_plane_A": 0.0, "segregation_energy_eV": {"r²SCAN": -0.58, "PBEsol": -0.57, "RPBE": -0.52}}, "by_coverage": [{"guests_per_nm2": 1.1, "guests'_spacing_along_their_rows_and_between_those_A": [9.6, 9.5], "doubts": ["Some of these results are doubtful; see the notes after them."], "results": {"r²SCAN": {"specific_resistance_fOhm_m2": 0.531, "conductance_per_fOhm_m2": 0.6206, "perfect_crystal's_ballistic_conductance_per_fOhm_m2": 0.926, "percent_of_channels_reflected": 33.0, "program's_estimate_of_the_k_sum's_error_in_the_conductance_percent": 0.7}, "PBEsol": {"specific_resistance_fOhm_m2": 0.478, "conductance_per_fOhm_m2": 0.6561, "perfect_crystal's_ballistic_conductance_per_fOhm_m2": 0.956, "percent_of_channels_reflected": 31.4, "program's_estimate_of_the_k_sum's_error_in_the_conductance_percent": 0.6}, "LAK": {"specific_resistance_fOhm_m2": 0.551, "conductance_per_fOhm_m2": 0.6057, "perfect_crystal's_ballistic_conductance_per_fOhm_m2": 0.909, "percent_of_channels_reflected": 33.4, "program's_estimate_of_the_k_sum's_error_in_the_conductance_percent": 0.7}}, "clean_boundary's_specific_resistance_fOhm_m2": {"r²SCAN": 0.502, "PBEsol": 0.447, "LAK": 0.524}, "added_resistance_fOhm_m2": {"r²SCAN": 0.029, "PBEsol": 0.031, "LAK": 0.027}, "added_as_percent_of_the_clean": {"r²SCAN": 6, "PBEsol": 7, "LAK": 5}, "agreement": "All 3 methods with a value have it raise the resistance, by 5% to 7%.", "in_r²SCAN": {"guest's_neighbours_within_1.25_times_its_shortest_bonds_A": {"Al": [2.44, 2.44, 2.5, 2.51, 2.51], "Cu": [2.49, 2.5, 2.5, 2.5]}, "widening_over_the_clean_boundary_A": -0.06, "grains'_slide_from_the_start_A": 0.0, "largest_change_in_a_distance_under_3.5_A_from_the_start_A": 0.02, "guest's_Bader_charge_e": -1.4}, "notes_on_the_results": {"doubts": ["In r²SCAN and PBEsol and LAK this cell or the clean one lacks the second, refined self-consistent run, so their difference is less sure."]}}, {"guests_per_nm2": 2.2, "guests'_spacing_along_their_rows_and_between_those_A": [4.8, 9.5], "doubts": ["Some of these results are doubtful; see the notes after them."], "results": {"r²SCAN": {"specific_resistance_fOhm_m2": 0.564, "conductance_per_fOhm_m2": 0.6076, "perfect_crystal's_ballistic_conductance_per_fOhm_m2": 0.925, "percent_of_channels_reflected": 34.3, "program's_estimate_of_the_k_sum's_error_in_the_conductance_percent": 0.8}, "PBEsol": {"specific_resistance_fOhm_m2": 0.512, "conductance_per_fOhm_m2": 0.6415, "perfect_crystal's_ballistic_conductance_per_fOhm_m2": 0.955, "percent_of_channels_reflected": 32.8, "program's_estimate_of_the_k_sum's_error_in_the_conductance_percent": 0.7}, "LAK": {"specific_resistance_fOhm_m2": 0.585, "conductance_per_fOhm_m2": 0.5931, "perfect_crystal's_ballistic_conductance_per_fOhm_m2": 0.909, "percent_of_channels_reflected": 34.7, "program's_estimate_of_the_k_sum's_error_in_the_conductance_percent": 0.8}}, "clean_boundary's_specific_resistance_fOhm_m2": {"r²SCAN": 0.502, "PBEsol": 0.447, "LAK": 0.524}, "added_resistance_fOhm_m2": {"r²SCAN": 0.062, "PBEsol": 0.065, "LAK": 0.061}, "added_as_percent_of_the_clean": {"r²SCAN": 12, "PBEsol": 14, "LAK": 12}, "agreement": "All 3 methods with a value have it raise the resistance, by 12% to 14%.", "in_r²SCAN": {"guest's_neighbours_within_1.25_times_its_shortest_bonds_A": {"Al": [2.44, 2.44, 2.48, 2.49, 2.49], "Cu": [2.49, 2.49, 2.49, 2.49]}, "widening_over_the_clean_boundary_A": -0.17, "grains'_slide_from_the_start_A": 0.0, "largest_change_in_a_distance_under_3.5_A_from_the_start_A": 0.13, "guest's_Bader_charge_e": -1.53}, "notes_on_the_results": {"doubts": ["In r²SCAN and PBEsol and LAK this cell or the clean one lacks the second, refined self-consistent run, so their difference is less sure."]}}], "the_boundary": {"about": "In r²SCAN, for the clean boundary in the periodic bicrystal. A bond joins unlike atoms within 3.2 Å. An atom is disturbed if its neighbours lie, as a root mean square, over a tenth of the shortest bond from their places in either grain.", "lattice_constants_A": [6.001, 6.001, 4.8], "energy_J_m2": 0.273, "excess_volume_A3_per_A2": 0.07, "repeat's_area_A2": 45.5, "the_boundary's_plane_is": "a mirror", "disturbed_atoms_per_nm2": 22.0, "net_bonds_missing_per_nm2": 0.0, "shortest_distances_A": {"bicrystal": {"Al–Al": 2.64, "Al–Cu": 2.38, "Cu–Cu": 2.35}, "bulk": {"Al–Al": 2.7, "Al–Cu": 2.56, "Cu–Cu": 2.4}}}, "structure_at_2.2_guests_per_nm2": {"guest's_place_among_the_atoms_between_counted_from_0": 35, "repeat_in_the_plane_A": [[4.7997, 0.0, 0.0], [2.3999, 9.4891, 0.0]], "lower_crystal": {"fills_the_heights_below_A": 2.871, "vectors_A": [[4.7997, 0.0, 0.0], [-2.3999, 9.4891, 0.0], [-2.3999, 3.7956, 1.8978]], "atoms_A": [["Cu", 1.197, 2.85, 5.718], ["Cu", 3.597, 2.85, 5.718], ["Al", -0.003, -0.601, 7.875], ["Al", 2.397, 4.403, 7.356], ["Al", -0.003, 2.59, 7.96], ["Al", 2.397, 1.212, 7.271]]}, "atoms_between_A": [["Al", 4.797, 3.112, 3.47], ["Al", 4.797, 6.305, 3.552], ["Cu", 5.998, 8.541, 3.815], ["Cu", 3.596, 8.541, 3.815], ["Al", 2.397, 1.288, 4.078], ["Al", 2.397, 4.497, 4.162], ["Al", 2.397, 6.909, 5.376], ["Al", 4.797, 0.611, 5.45], ["Cu", 1.199, 2.851, 5.703], ["Cu", 3.596, 2.851, 5.703], ["Al", 4.797, 5.092, 5.976], ["Al", 4.797, 8.284, 6.062], ["Al", 2.397, 1.213, 7.255], ["Al", 2.397, 4.415, 7.322], ["Cu", 3.597, 6.648, 7.619], ["Cu", 5.996, 6.648, 7.619], ["Al", 2.397, 8.892, 7.852], ["Al", 4.797, 2.576, 7.934], ["Al", 4.797, 4.989, 9.158], ["Al", 4.797, 8.199, 9.24], ["Cu", 3.593, 0.943, 9.504], ["Cu", 1.201, 0.943, 9.504], ["Al", 2.397, 3.21, 9.712], ["Al", 2.397, 6.326, 9.853], ["Al", 4.797, 2.56, 10.985], ["Al", 2.397, 8.758, 11.018], ["Cu", 3.581, 4.722, 11.402], ["Cu", 1.213, 4.722, 11.402], ["Al", 4.797, 6.896, 11.657], ["Al", 2.397, 0.649, 11.753], ["Al", 2.397, 3.173, 13.257], ["Al", 2.397, 6.117, 13.257], ["Al", 4.797, 1.113, 13.257], ["Cu", 5.998, 8.411, 13.257], ["Cu", 3.596, 8.411, 13.257], ["Cu", 4.797, 3.59, 13.257], ["Al", 2.397, 0.649, 14.761], ["Al", 4.797, 6.897, 14.857], ["Cu", 1.213, 4.722, 15.111], ["Cu", 3.581, 4.722, 15.111], ["Al", 2.397, 8.759, 15.496], ["Al", 4.797, 2.561, 15.528], ["Al", 2.397, 6.326, 16.66], ["Al", 2.397, 3.211, 16.801], ["Cu", 1.201, 0.944, 17.01], ["Cu", 3.593, 0.944, 17.01], ["Al", 4.797, 8.2, 17.274], ["Al", 4.797, 4.99, 17.356], ["Al", 4.797, 2.577, 18.58], ["Al", 2.397, 8.893, 18.662], ["Cu", 5.997, 6.649, 18.894], ["Cu", 3.598, 6.649, 18.894], ["Al", 2.397, 4.416, 19.192], ["Al", 2.397, 1.214, 19.259], ["Al", 4.797, 8.285, 20.452], ["Al", 4.797, 5.093, 20.537], ["Cu", 3.596, 2.852, 20.81], ["Cu", 1.199, 2.852, 20.81], ["Al", 4.797, 0.612, 21.064], ["Al", 2.397, 6.91, 21.138], ["Al", 2.397, 4.498, 22.351], ["Al", 2.397, 1.289, 22.436], ["Cu", 3.596, 8.543, 22.699], ["Cu", 5.998, 8.543, 22.699], ["Al", 4.797, 6.306, 22.962], ["Al", 4.797, 3.113, 23.044]], "upper_crystal": {"fills_the_heights_above_A": 23.643, "vectors_A": [[-4.7997, 0.0, 0.0], [2.3999, -9.4891, 0.0], [2.3999, -3.7956, 1.8978]], "atoms_A": [["Cu", 1.197, 0.953, 17.0], ["Cu", -1.202, 0.953, 17.0], ["Al", 2.397, 4.404, 19.158], ["Al", -0.002, -0.6, 18.638], ["Al", 2.397, 1.213, 19.243], ["Al", -0.002, 2.591, 18.554]]}}, "notes_on_the_results": {"doubts": ["Its disturbed atoms lie in separate layers, or spread over more than 9 Å, so it may include a fault beside the named boundary, and its values are those of the whole."]}, "run_times": ["r²SCAN relaxation between two leads, in our DFT code (114 atoms): 16 s on one H200.", "r²SCAN relaxation of a bicrystal and its third vector, in our DFT code, 2 runs (84 to 168 atoms): 53 to 117 s each on 32 vCPUs (AMD EPYC 9755).", "r²SCAN relaxation of a bicrystal and its third vector, in our DFT code, 2 runs (84 to 168 atoms): 10 to 11 s each on one H100.", "r²SCAN relaxation between two leads, in our DFT code, 2 runs (114 to 228 atoms): 123 to 231 s each on 32 vCPUs (AMD EPYC 9755, Intel Xeon 6975P-C).", "r²SCAN transmission in our DFT code, 2 runs (162 to 324 atoms): 82 to 442 s each on one H100.", "PBEsol transmission in our DFT code (324 atoms): 346 s on one H100.", "LAK transmission in our DFT code, 2 runs (162 to 324 atoms): 117 to 560 s each on one H100.", "PBEsol transmission in our DFT code, 2 runs (162 atoms): 914 to 2,349 s each on 32 vCPUs (AMD EPYC 9755).", "r²SCAN transmission in our DFT code (162 atoms): 2,265 s on 32 vCPUs (AMD EPYC).", "LAK transmission in our DFT code (162 atoms): 4,335 s on 32 vCPUs (AMD EPYC 9755)."]}